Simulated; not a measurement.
{"film": "amorphous In–Ga–Zn oxide (In:Ga:Zn = 3:2:1)", "defect": "an oxygen vacancy", "method": "Plane-wave PAW DFT in VASP 6.6.1, with the potentials In_d, Ga_d_GW, Zn, O and H, at 450 eV, in a periodic amorphous cell of about 72 metal atoms, made self-consistent at the one k-point (¼, ¼, ¼). Each run begins with a rough one in PBEsol, which in a charged cell gives a BRMIX warning, as it starts from neutral atoms. Every run is a single point at a structure that r²SCAN relaxed in our DFT code, in a cell that a learned potential had quenched. A defect's structure is a minimum from a search about one site. It needn't be the lowest there, nor its charge the stable one. The cell has one defect for about 100 O, and a uniform background cancels any charge. Its O are matched to the perfect film's by the least movement, which also names any vacant site, and a distance from the defect is from the nearest of that site and its H. The O K edge is the absorption of X-rays by one O's 1s electron, in the dipole approximation, as the mean of three polarisations. The cell is made self-consistent, without spin, with a whole 1s electron or half of one taken from that O and from the cell, in the meta-GGA r²SCAN or LAK. With that density held, the empty levels are found at four special k-points. A line's energy is its level, plus the cost in total energy of the whole hole in the same functional, plus one constant for each method, which puts crystalline ZnO's highest peak at 537.6 eV, the median of seven published spectra, which span 1.1 eV. Lines are Gaussians, 1 eV wide at half height, and there are no vibrations or excitations of a second electron. Everything is for 528 to 548 eV. The edge is where the cross-section first reaches 0.25 Mb, the mean energy is weighted by it, and a peak is a maximum that stands out by 3% of the highest. An initial-state shift is the depth of r²SCAN's 1s level with no hole, less the mean in the perfect cell. For that, the levels of the half of the atoms that lie furthest from the defect are aligned with the perfect cell's. The O is the hydroxyl's, or at a vacancy the one within 4 Å whose level the vacancy changes most, up or down. It's compared with the O at the same site of the perfect film. A film's spectrum would be the mean over all its O. The initial-state shifts aren't corrected for the charged defect's periodic images or background. In, Ga and Zn count as bonded to O within 2.65, 2.35 and 2.5 Å, and to H within 2.45, 2.2 and 2.25, and H to O within 1.3.", "film's_making": "The film is modelled by 8 cubic, periodic and stoichiometric cells of 174 atoms, with no surface and no hydrogen of their own. A learned potential cooled each from a melt, at 10 K/ps from 1,900 to 700 K, at no pressure. r²SCAN relaxed the cells to zero pressure, though a cube keeps a shear stress of about 1 GPa, and aged them: it put a vacancy (neutral, and +2) or a proton at each O, or a hydride beside each metal atom, relaxed, undid that and relaxed again, and kept any form that was over 0.04 eV lower with no O–O or metal–metal bond. A wider search can still find lower ones. A sputtered or ALD film isn't made so, and its structure may differ.", "known_errors": "At three sites in r²SCAN with a whole hole, a 3×3×3 mesh in place of the four k-points changed the cross-section by 1% on average, and moved the edge and peaks by at most 0.1 eV, though a faint peak can come or go. No larger cell was tried, and no second code has repeated a spectrum.", "lab_check": "Six measured peaks of crystalline β-Ga₂O₃, In₂O₃ and Mg(OH)₂ were compared with our nearest ones. On the scale that we had fixed beforehand, from the highest peaks of ZnO and MgO, r²SCAN's with a whole hole were 1.0 eV off on average, or 30% of the peaks' spacing, which misses our bar of 15%. That matched different peaks of MgO, so after seeing the spectra we set the scale here on ZnO alone. On it the miss is 0.5 eV (15%) with a whole hole in either functional, which is no fresh test. Half a hole does as well on the oxides, but gives no separate first peak in the hydroxide. The heights weren't checked, and we found no measured spectrum of a film like these or of a defect.", "series": "O K edges: oxygen vacancies in amorphous In–Ga–Zn oxide (In:Ga:Zn = 3:2:1)", "cell": {"name": "cell 8, site 85", "atoms_with_no_defect": "In36 Ga24 Zn12 O102", "side_Å": 13.08, "film's_density_g/cm³": 6.15}, "charge": "+2", "metals_about_the_vacant_site_in_the_perfect_film": "In4", "atoms_within_4_Å_of_the_defect_or_described_below,_by_their_numbers_in_this_cell,_xyz_in_Å": "the vacant site: 0.00 0.00 0.00; In 25: 0.99 0.05 -2.11; In 28: 1.96 0.94 1.16; O 85: -1.73 -0.38 1.81; O 127: 2.48 0.26 -0.67; O 100: 1.21 -0.75 2.15; In 3: -2.61 0.30 -0.02; In 1: -0.43 -2.12 1.97; O 156: -1.91 2.24 0.55; O 139: -2.41 -1.52 -0.95; O 162: 0.67 2.28 -1.95; O 147: 0.66 2.23 2.19; O 112: 0.02 -3.19 0.15; In 34: -1.23 1.51 2.56; O 163: -0.76 0.42 -3.22; O 79: 1.31 -1.90 -2.84", "O": "atom 127", "is": "the most changed O within 4 Å", "neighbours_(and_how_many_O_each_metal_has)": "In at 2.02 Å (4 O), In at 2.07 Å (5 O), In at 2.19 Å (5 O)", "from_the_defect_Å": 2.58, "in_the_perfect_film": "In at 2.06 Å (5 O), In at 2.07 Å (5 O), In at 2.15 Å (6 O)", "moved_from_there_Å": 0.23, "initial-state_shift_in_r²SCAN_eV": 0.66, "of_which_the_change_from_the_perfect_film_eV": 1.14, "absorption_in_the_perfect_film": {"cross-section_in_Mb_at_every_0.5_eV_from_528_eV": {"r²SCAN, whole hole": "0.00 0.00 0.00 0.00 0.02 0.07 0.18 0.43 0.73 0.84 0.78 0.73 0.67 0.66 0.74 0.79 0.67 0.51 0.48 0.54 0.54 0.57 0.61 0.64 0.62 0.61 0.59 0.52 0.45 0.35 0.28 0.27 0.28 0.31 0.33 0.33 0.34 0.35 0.36 0.34 0.34", "r²SCAN, half a hole": "0.00 0.00 0.00 0.02 0.05 0.11 0.23 0.42 0.66 0.82 0.88 0.83 0.76 0.80 0.90 0.87 0.71 0.61 0.63 0.63 0.64 0.70 0.75 0.76 0.77 0.81 0.76 0.67 0.53 0.40 0.35 0.34 0.36 0.36 0.36 0.37 0.38 0.39 0.38 0.37 0.42", "LAK, whole hole": "0.00 0.00 0.00 0.00 0.02 0.07 0.20 0.47 0.75 0.81 0.76 0.74 0.72 0.71 0.76 0.76 0.62 0.46 0.44 0.49 0.49 0.51 0.55 0.59 0.59 0.59 0.57 0.51 0.44 0.36 0.29 0.27 0.29 0.33 0.34 0.33 0.34 0.34 0.33 0.31 0.32"}, "peaks_in_eV_(and_Mb)": {"r²SCAN, whole hole": "532.5 (0.84), 535.4 (0.79), 539.5 (0.64), 546.9 (0.36)", "r²SCAN, half a hole": "533.0 (0.88), 535.1 (0.91), 540.4 (0.81)", "LAK, whole hole": "532.3 (0.81), 535.2 (0.78), 539.7 (0.60), 546.4 (0.34)"}, "edge_eV": {"r²SCAN, whole hole": 531.17, "r²SCAN, half a hole": 531.06, "LAK, whole hole": 531.11}, "mean_energy_eV": {"r²SCAN, whole hole": 538.22, "r²SCAN, half a hole": 538.34, "LAK, whole hole": 538.16}}, "absorption_with_the_defect": {"cross-section_in_Mb_at_every_0.5_eV_from_528_eV": {"r²SCAN, whole hole": "0.00 0.00 0.00 0.01 0.07 0.24 0.29 0.49 1.02 1.13 0.82 0.53 0.41 0.38 0.44 0.57 0.70 0.73 0.63 0.51 0.50 0.54 0.54 0.52 0.52 0.55 0.54 0.54 0.53 0.49 0.45 0.37 0.29 0.27 0.28 0.31 0.31 0.31 0.35 0.37 0.37", "r²SCAN, half a hole": "0.00 0.00 0.00 0.01 0.09 0.25 0.36 0.61 0.97 1.15 1.01 0.76 0.58 0.49 0.54 0.69 0.79 0.75 0.67 0.62 0.64 0.65 0.63 0.64 0.68 0.66 0.66 0.67 0.66 0.63 0.53 0.40 0.34 0.33 0.34 0.34 0.34 0.37 0.40 0.40 0.39", "LAK, whole hole": "0.00 0.00 0.00 0.02 0.15 0.28 0.26 0.58 1.07 1.01 0.70 0.49 0.43 0.44 0.52 0.62 0.68 0.67 0.57 0.46 0.46 0.50 0.51 0.48 0.48 0.53 0.53 0.52 0.51 0.47 0.43 0.37 0.30 0.28 0.29 0.32 0.32 0.32 0.36 0.37 0.35"}, "peaks_in_eV_(and_Mb)": {"r²SCAN, whole hole": "532.3 (1.17), 536.3 (0.74), 540.6 (0.56)", "r²SCAN, half a hole": "532.5 (1.15), 536.0 (0.79), 540.1 (0.68)", "LAK, whole hole": "532.2 (1.12), 536.2 (0.69), 538.8 (0.51), 540.7 (0.54)"}, "edge_eV": {"r²SCAN, whole hole": 530.54, "r²SCAN, half a hole": 530.52, "LAK, whole hole": 530.3}, "mean_energy_eV": {"r²SCAN, whole hole": 538.12, "r²SCAN, half a hole": 538.15, "LAK, whole hole": 538.07}}, "change_from_the_perfect_film_eV": {"edge": {"r²SCAN, whole hole": -0.62, "r²SCAN, half a hole": -0.54, "LAK, whole hole": -0.82}, "mean energy": {"r²SCAN, whole hole": -0.09, "r²SCAN, half a hole": -0.18, "LAK, whole hole": -0.09}}, "run_times": ["r²SCAN ground state, with core levels and field gradients, in VASP, 2 runs (173 to 174 atoms): 557 to 703 s each on 16 vCPUs (Intel Xeon).", "r²SCAN single point with a core hole, and its absorption at that density, in VASP, 2 runs (173 to 174 atoms): 1,605 to 3,202 s each on 16 vCPUs (AMD EPYC, Intel Xeon).", "r²SCAN single point with half a core hole, and its absorption at that density, in VASP, 2 runs (173 to 174 atoms): 1,998 to 2,119 s each on 16 vCPUs (AMD EPYC, Intel Xeon).", "LAK single point with a core hole, and its absorption at that density, in VASP, 2 runs (173 to 174 atoms): 1,751 to 3,303 s each on 16 vCPUs (AMD EPYC).", "LAK ground state, with core levels and field gradients, in VASP, 2 runs (173 to 174 atoms): 672 to 873 s each on 16 vCPUs (Intel Xeon)."]}